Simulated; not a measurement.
{"formula": "Ca2IrCu3Ge4", "space_group": "P-4m2", "property": "plasma frequency and Fermi velocity", "method": {"name": "r²SCAN", "program": "The DFT code and BoltzTraP2 26.3.1", "known_error": "In our tests on 28 metals, its plasma frequencies missed the measured ones by 13% in the median and were mostly too high, most of all in the magnets Fe and FeSn, at 1.7 and 2.6 times the measured."}, "notes": ["BoltzTraP2 interpolated the bands from 720 irreducible k-points. The sums over the Fermi surface are at 300 K, without spin–orbit coupling. The plasma frequency is Drude's, unscreened. All electrons are taken to have one mean free path λ, which isn't calculated. Correlations that make electrons heavier are left out."], "structure": {"cell": {"a": 4.138, "c": 10.171}, "sites": [["Ca", "2g", 0, 0.5, 0.252], ["Ir", "1a", 0, 0, 0], ["Cu", "1b", 0.5, 0.5, 0], ["Cu", "2g", 0, 0.5, 0.6332], ["Ge", "1c", 0.5, 0.5, 0.5], ["Ge", "1d", 0, 0, 0.5], ["Ge", "2g", 0, 0.5, 0.8688]], "relaxed_in": "r²SCAN", "starting_structure": "a calculated one from the Alexandria database"}, "values": {"plasma_frequency_eV": 5.11, "rms_fermi_velocity_1e5_m_per_s": 6.77, "resistivity_times_mean_free_path_1e-16_ohm_m2": 13.5, "lowest_plasma_frequency_eV": 3.14, "highest_plasma_frequency_eV": 5.85, "resistivity_times_mean_free_path_along_best_axis_1e-16_ohm_m2": 10.3, "resistivity_times_mean_free_path_along_worst_axis_1e-16_ohm_m2": 35.4}, "ground_state": {"method": "r²SCAN", "program": "dft", "energy_above_hull_meV_per_atom": 63, "magnetic_order": "none"}, "notes_on_the_results": {"notes": ["The plasma frequency is 5.85 eV in the ab plane and 3.14 along c, with a root mean square of 5.11. On their own k-mesh, these sums have 0.38 states per eV and atom at the Fermi level.", "The resistivity times λ is 10.3 × 10⁻¹⁶ Ω m² in the ab plane and 35.4 along c, with a harmonic mean of 13.5."]}, "run_times": {"this_property": ["r²SCAN single point with band energies (10 atoms, 256 k-points, bands at 50 k-points): 23 s on 4 vCPUs (AMD EPYC).", "r²SCAN single point with band energies, 6 runs (10 atoms, 256 k-points): from 13 s (bands at 126 k-points) to 35 s (bands at 320 k-points) on 16 vCPUs (AMD EPYC), summing to 2.7 min.", "BoltzTraP2, band interpolation and Boltzmann transport, 4 runs (10 atoms, 6 bands): from 6 s (126 irreducible k-points) to 10 s (720 irreducible k-points) on 4 vCPUs (AMD EPYC), summing to 29 s.", "Together these used 47 vCPU-minutes."]}}